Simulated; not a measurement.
{"formula": "EuOsO4", "space_group": "P-1", "property": "plasma frequency and Fermi velocity", "method": {"name": "r²SCAN", "program": "The DFT code and BoltzTraP2 26.3.1", "known_error": "In our tests on 28 metals, its plasma frequencies missed the measured ones by 13% in the median and were mostly too high, most of all in the magnets Fe and FeSn, at 1.7 and 2.6 times the measured."}, "notes": ["BoltzTraP2 interpolated the bands from 991 irreducible k-points. The sums over the Fermi surface are at 300 K, without spin–orbit coupling. The plasma frequency is Drude's, unscreened. All electrons are taken to have one mean free path λ, which isn't calculated. Correlations that make electrons heavier are left out.", "r²SCAN puts europium's filled 4f states too high, so the real crystal may be a semiconductor, with no Fermi surface.", "These are the figures of the magnetic order that is given, and can change much with that order.", "The remaining notes are on the crystal's structure and ground state.", "r²SCAN can make the volume of a compound of divalent Eu 5% too small. It also binds trivalent Eu too weakly, by about 0.6 eV for each Eu atom beyond its usual error, in our test against measurement.", "r²SCAN can give a metal moments that are too large, or that the real one lacks, and can choose the wrong order."], "caution": "The crystal's structure or ground state is in some doubt; see the notes after the results.", "values": {"plasma_frequency_eV": 0.44, "rms_fermi_velocity_1e5_m_per_s": 0.51, "resistivity_times_mean_free_path_1e-16_ohm_m2": 149, "lowest_plasma_frequency_eV": 0.41, "highest_plasma_frequency_eV": 0.48, "resistivity_times_mean_free_path_along_best_axis_1e-16_ohm_m2": 133, "resistivity_times_mean_free_path_along_worst_axis_1e-16_ohm_m2": 172, "spin_polarisation_of_current_percent": 68}, "structure": {"cell": {"a": 5.448, "b": 7.51, "c": 7.614, "alpha": 78.67, "beta": 86.77, "gamma": 89.87}, "sites": [["Eu", "2i", 0.2037, 0.4036, 0.318], ["Eu", "2i", 0.2601, 0.8979, 0.3685], ["Os", "2i", 0.2458, 0.2952, 0.8308], ["Os", "2i", 0.2814, 0.7982, 0.8335], ["O", "2i", 0.024, 0.8698, 0.6664], ["O", "2i", 0.0547, 0.3253, 0.6177], ["O", "2i", 0.0588, 0.7859, 0.0405], ["O", "2i", 0.1746, 0.5496, 0.8299], ["O", "2i", 0.3565, 0.0507, 0.8258], ["O", "2i", 0.4189, 0.2897, 0.0479], ["O", "2i", 0.465, 0.635, 0.3132], ["O", "2i", 0.4985, 0.1765, 0.3835]], "relaxed_in": "r²SCAN", "starting_structure": "a guess, made by putting other elements into another crystal's structure, and relaxing or resizing it with learned potentials"}, "ground_state": {"method": "r²SCAN", "program": "dft", "energy_above_hull_meV_per_atom": 0, "magnetic_order": "ferrimagnetic", "kind_of_order_is_decided_in_this_method": false}, "notes_on_the_results": {"notes": ["The plasma frequency is 0.48 eV at 20° from the normal to the bc plane, 0.44 at 13° from [011] and 0.41 at 13° from [1−11], with a root mean square of 0.44.", "The resistivity times λ is 133 × 10⁻¹⁶ Ω m² at 11° from [110], 148 at 11° from [1−1−1] and 172 at 8° from [1−11], with a harmonic mean of 149.", "The mean plasma frequency is 0.41 eV for the majority spin and 0.18 eV for the minority spin, which add in squares. In these sums the two spins have 0.34 and 0.02 states per eV and atom, with root-mean-square velocities of 0.49 and 0.81 × 10⁵ m/s. With one relaxation time, the current's spin polarisation is 68%, in favour of the majority spin.", "The remaining notes are on the crystal's structure and ground state.", "The crystal's relaxation moved far from the starting structure.", "The crystal's relaxation began in space group P2_1/c with 24 atoms in the primitive cell, and didn't keep that symmetry.", "Its Eu has a moment of about 6 μB, which marks it as trivalent, or nearly so. The real trivalent ion has no moment in its ground state, since its orbital moment, which is left out here, cancels its spin. r²SCAN also puts its one empty majority-spin 4f level at or just above the Fermi level, which closes any real gap or makes it far too narrow.", "The magnetic order is undecided, since the lowest states are too close to rank with confidence.", "r²SCAN puts europium's filled 4f states too high, which often closes a gap, and then makes its magnetic order unreliable. In that functional the crystal's electrons nearly fill whole bands, so the real one may well be a semiconductor.", "The ground state leaves out spin–orbit coupling, which is strong on Os, and can change or remove the moments, and with them the order and any gap.", "A further run with spin–orbit coupling ended with markedly other moments than the ground state's, which may or may not be the coupling's doing."]}, "run_times": {"this_property": ["r²SCAN single point with band energies, 11 runs (24 atoms, 280 k-points, spin-polarised): from 2.3 min (bands at 248 k-points) to 4.7 min (bands at 160 k-points) on 16 vCPUs (Intel Xeon), summing to 33 min.", "BoltzTraP2, band interpolation and Boltzmann transport, 3 runs (24 atoms, 15 bands): from 4 s (126 irreducible k-points) to 8 s (991 irreducible k-points) on 4 vCPUs (Intel Xeon), summing to 16 s.", "Together these used 8.7 vCPU-hours."]}}